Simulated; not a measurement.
{"formula": "BaSr2Pd2", "space_group": "P4/mbm", "property": "Bader charges", "method": {"name": "r²SCAN, with Bader's analysis of the density", "program": "our DFT code", "known_error": "In our tests on over 100 crystals, our DFT code's and VASP's mean charges of an element differed by 0.01 e in the median, and by about 0.3 e at most, in perchlorates, where our DFT code's match a calculation with all the electrons."}, "notes": ["A Bader charge is not an oxidation state: in a salt it's usually smaller, and in an alloy it also counts how the atoms share the space.", "Our own script averages the atoms' charges, and gives any maximum of the density on a bond between two like atoms of a non-metal or metalloid to those atoms.", "Electrons between the atoms, as in an electride, count as an atom's unless the density has a maximum there."], "values": {"mean_charges_e": {"Ba": 0.62, "Sr": 1.24, "Pd": -1.55}, "mean_basin_volumes_Å3": {"Ba": 36.9, "Sr": 22.6, "Pd": 37.4}}, "structure": {"cell": {"a": 8.268, "c": 4.585}, "sites": [["Ba", "2a", 0, 0, 0], ["Sr", "4h", 0.1589, 0.6589, 0.5], ["Pd", "4g", 0.3804, 0.8804, 0]], "relaxed_in": "r²SCAN", "starting_structure": "a calculated one from the Alexandria database"}, "ground_state": {"method": "r²SCAN", "program": "our DFT code", "energy_above_hull_meV_per_atom": 61, "magnetic_order": "none"}, "run_times": {"this_property": ["Our DFT code, r²SCAN single point with Bader charges (10 atoms, 300 k-points): 23 s on 4 vCPUs (AMD EPYC)."]}}